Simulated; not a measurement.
{"formula": "LaPS", "space_group": "Pnma", "property": "point defect", "of": {"defect": "N on S's site", "site": ["S", "4c", 0.4876, 0.25, 0.6801]}, "method": {"name": "r²SCAN supercell at one k-point, searched from several starting structures in PBEsol, corrected for its size, and set against HSE06's band edges", "program": "VASP 6.6.1, with our DFT code for the band edges and the permittivity, and pydefect 0.10.1 for the correction", "known_error": "Twenty-four acceptors' levels were 0.26 eV from measured ones on average, and mostly too deep; formation energies were 0.5 eV off for Schottky and Frenkel pairs, nearly all in halides, and a like calculation of neutral oxygen vacancies was 0.8 eV off."}, "notes": ["Charges from +1 to −1 were calculated, in a supercell of 96 atoms whose images lie 11.5 Å apart. There, at one mean-value k-point, away from Γ, VASP relaxed eleven defect structures with PBEsol, and then, with r²SCAN, the best at each charge that the defect held. A relaxation stops, often at its first step in the second functional, once it is predicted to gain under 4 meV more in the first or 8 meV in the second, and that gain is counted. One that runs out of steps may have up to 50 meV left. The size correction (after Kumagai and Oba) uses a static permittivity of 16.2 to 17.2 by axis. Of two sites it is on the one that is lowest at a charge of −1, by 0.14 eV in PBEsol. Its other charges were started only there, and on another site its levels may differ.", "Aligned by the mean electrostatic potential, HSE06's valence-band top lies 0.26 eV below r²SCAN's, and its conduction-band bottom 0.01 eV below r²SCAN's, whose gap is 0.49 eV with the supercell's settings. Unless it is said below, a deep level stays put while those edges move, so its depth changes by that edge's shift.", "N₂ is taken as no richer than at 1000 K and 1 bar, and all else is at 0 K.", "Only the nearest neighbours are listed, so longer bonds may be left out."], "caution": "Some of these results are doubtful; see the notes after them.", "structure": {"cell": {"a": 5.737, "b": 5.636, "c": 17.342}, "sites": [["La", "4c", 0.0163, 0.25, 0.1374], ["La", "4c", 0.483, 0.25, 0.8504], ["P", "8d", 0.1879, 0.0497, 0.503], ["S", "4c", 0.0144, 0.25, 0.311], ["S", "4c", 0.4876, 0.25, 0.6801]], "relaxed_in": "r²SCAN", "starting_structure": "a calculated one from the Materials Project"}, "values": {"host_band_gap_eV": 0.74, "stable_charges": [0, -1], "further_charges_may_be_stable": true, "transition_levels": [{"charges": "0/-1", "above_valence_band_eV": null, "below_conduction_band_eV": null}], "formation_energy_with_fermi_level_at_valence_band_top_eV": {"+1": 3.23, "0": null, "-1": 2.66}, "formation_energy_with_fermi_level_in_mid_gap_eV": 2.29, "growth_for_these_energies": {"favours_the_defect": "most", "chemical_potentials_from_elements_at_0_K_eV": {"N": -1.05, "S": -2.04}, "in_equilibrium_with": ["solid La₂P₃N₇ (structure by analogy)", "solid La₆P₅S from Alexandria"]}}, "ground_state": {"method": "r²SCAN", "program": "our DFT code", "energy_above_hull_meV_per_atom": 0, "magnetic_order": "none"}, "notes_on_the_results": {"notes": ["The level (0/−1) isn't settled: at a charge of 0, the search for a trapped hole found only one that has at most a quarter of its orbital on any one atom, and whose depth this method can't give. It isn't known whether the defect can turn positive.", "At a charge of −1, it has 4 La at 2.41 to 2.74 Å, where S had 5 La at 2.89 to 2.95 Å (of which 1 La is now 3.15 Å away).", "At a charge of +1 it or the atoms near it can rearrange, but the best such structure that was found misses being stable by 0.69 eV where it comes nearest: it has 1 S at 1.76 Å and 2 La at 2.38 to 2.54 Å, where S had 5 La at 2.89 to 2.95 Å (of which 3 La are now 3.20 to 4.35 Å away), and lies 1.4 Å off the site.", "Much of the conduction-band bottom lies on La, whose 4f levels r²SCAN misplaces, so the defect's levels are less sure than usual.", "These further numbers aren't settled. At a charge of 0 the search for a trapped hole found one that is bound by 0.35 eV, but only 13% of it lies on its leading atom. The distortion that traps the hole costs 0.20 eV, so that its light would peak at 0.19 eV.", "These numbers aren't settled, and are only for information. With the Fermi level at the valence-band top, the formation energy came out at 2.54 eV or less at a charge of 0. A bound isn't a run's energy, but that of the next charge with a weakly bound carrier added.", "The remaining notes are on the crystal's structure and ground state.", "Learned potentials relaxed some other structures of this formula and put them higher, and DFT didn't calculate them, so one may still be lower.", "In r²SCAN, a gap as narrow as this crystal's is often half the real one, or less."]}, "run_times": {"this_property": ["Our DFT code, r²SCAN single point (24 atoms, 18 k-points): 19 s on 4 vCPUs (AMD EPYC).", "Our DFT code, HSE06 single point with band energies (24 atoms, 18 k-points, bands at 5 k-points): 3.4 min on 32 vCPUs (AMD EPYC).", "Our DFT code, r²SCAN single point with band energies (24 atoms, 36 k-points, bands at 4 k-points): 34 s on 4 vCPUs (AMD EPYC).", "Our DFT code, r²SCAN DFPT Γ-point phonons, permittivity and Born charges with their ground state (24 atoms, 50 k-points, further k-points of its own for the field's response): 3.5 min on 16 vCPUs (AMD EPYC).", "pydefect, finite-size charge corrections, 31 runs: 2 to 5 s each on 4 vCPUs, summing to 87 s.", "Its runs, timed or not, include those on the perfect crystal, and any on an element, but not those behind its hull of competing phases."]}}